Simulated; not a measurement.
{"formula": "CuGaRhS4", "space_group": "P4_122", "property": "relaxed structure and formation energy", "method": {"name": "r²SCAN", "program": "dft", "known_error": "On compounds other than oxides and halides in our tests, it missed measured formation enthalpies by 0.06 eV per atom and volumes by 1.6% on average. Its competing phases and elements may have used any of our builds. Put on one zero, their energies agreed within 0.13 meV per atom in nine of ten, but about one magnetic run in fifty ended in another state."}, "notes": ["A learned potential took the relaxation's first steps, and DFT finished it. No distortion of lower symmetry was looked for, except any that an order of spins or orbitals brings, so the crystal may be unstable against one.", "The hull is built from a list of measured and predicted phases of these elements, in the same method. Most of those were relaxed by a learned potential and then loosely by DFT, which in a few left the potential's cell as it was.", "In our tests the cohesive energies of 22 transition metals missed by 0.4 eV per atom on average, and a compound carries its elements' errors in proportion.", "The states at the Fermi level are averaged over about 0.1 eV.", "A label such as S1 counts that element's sites, in the structure's order.", "Our list of phases has no other structure of this formula, so none was compared."], "structure": {"cell": {"a": 7, "c": 9.919}, "sites": [["Cu", "4c", 0.2574, 0.2574, 0.375], ["Ga", "4a", 0, 0.2454, 0], ["Rh", "4b", 0.5, 0.2466, 0], ["S", "8d", 0.0141, 0.2573, 0.7526], ["S", "8d", 0.2559, 0.4822, 0.988]], "relaxed_in": "r²SCAN", "before_relaxation": {"source": "a calculated one from the Open Quantum Materials Database", "space_group": "P4_122", "cell": {"a": 7.048, "c": 9.954}, "sites": [["Cu", "4c", 0.2589, 0.2589, 0.375], ["Ga", "4a", 0, 0.243, 0], ["Rh", "4b", 0.5, 0.245, 0], ["S", "8d", 0.0133, 0.2581, 0.7519], ["S", "8d", 0.2566, 0.4798, 0.988]]}}, "values": {"formation_energy_eV_per_atom": -0.589, "energy_above_hull_meV_per_atom": 61, "cohesive_energy_eV_per_atom": 4.02, "band_gap_eV": 0.0, "states_at_fermi_level_per_eV_per_atom": 0.88, "unenhanced_sommerfeld_coefficient_mJ_per_K2_per_mol_of_atoms": 2.07, "density_g_per_cm3": 4.98, "volume_Å3_per_atom": 17.36, "magnetic_order": "none", "dimensions_of_bonding": 3, "is_polar": false, "nearest_neighbours_Å": {"Cu–S": 2.27, "Rh–S": 2.35, "Ga–S": 2.42}, "neighbours": {"Cu": "4 S (2 at 2.27 and 2 at 2.28 Å) [CuS₄ tetrahedron]", "Ga": "6 S (2 at 2.42, 2 at 2.44 and 2 at 2.46 Å) [GaS₆ octahedron, angles 84 to 96°]", "Rh": "6 S (2 at 2.35, 2 at 2.37 and 2 at 2.38 Å) [RhS₆ octahedron, angles 84 to 94°]", "S1": "1 Cu at 2.28 Å, 1 Rh at 2.35 Å and 2 Ga at 2.42 and 2.46 Å", "S2": "1 Cu at 2.27 Å, 2 Rh at 2.37 and 2.38 Å and 1 Ga at 2.44 Å"}, "shortest_distances_of_other_pairs_Å": {"Ga–Ga": 3.47, "Ga–Rh": 3.5, "Rh–Rh": 3.53}, "lowest_mixture_of_other_formulas": [{"formula": "CuGaS2", "space_group": "I-42d", "share_of_atoms": 0.571, "formation_energy_eV_per_atom": -0.712, "structure_is_from": "the Materials Project"}, {"formula": "RhS2", "space_group": "Pnma", "share_of_atoms": 0.429, "formation_energy_eV_per_atom": -0.568, "structure_is_by_analogy": true}], "energy_above_that_mixture_meV_per_atom": 61}, "notes_on_the_results": {"notes": ["Through its 4 S, Cu shares corners with 6 Ga and 6 Rh. Through its 6 S, Ga shares edges with 2 Ga and 4 Rh, and corners with 6 Cu. Through its 6 S, Rh shares edges with 4 Ga and 2 Rh, and corners with 6 Cu.", "The formation energy is relative to fcc Cu, α-Ga, fcc Rh and orthorhombic S₈.", "No lower state came from starting with parallel or opposed spins.", "Its Fermi level lies about 0.2 eV below a gap of about 1.5 eV, with 4 holes between them for every 28 atoms."]}, "run_times": {"relaxation_and_ground_state": ["The learned potential PET-MAD, first guess at the structure, which DFT may not use (28 atoms): 15 s on 4 vCPUs (AMD EPYC).", "r²SCAN single point, 2 runs (28 atoms): 27 s (64 k-points, light settings) and 65 s (36 k-points, spin-polarised) on 4 vCPUs (AMD EPYC).", "r²SCAN single point, 15 runs: from 18 s (28 atoms, 64 k-points, spin-polarised, light settings) to 62 s (56 atoms, 32 k-points, spin-polarised, light settings) on 16 vCPUs (AMD EPYC), summing to 8.6 min.", "r²SCAN relaxation (28 atoms, 96 k-points, 5 steps): 33 s on 16 vCPUs (AMD EPYC).", "r²SCAN single point with band energies (28 atoms, 96 k-points, bands at 78 k-points): 38 s on 16 vCPUs (AMD EPYC).", "Together these used 2.7 vCPU-hours."]}}